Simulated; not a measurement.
{"material": "amorphous Zr₀.₆Al₀.₄O₁.₈ on Si", "family": "amorphous insulators on silicon, germanium and other cubic channels", "design": {"channel": "Si", "host": "Zr", "guest": "Al", "share": 0.4, "nitrogen": 0}, "what": "one cell of amorphous Zr₀.₆Al₀.₄O₁.₈", "formula": "Al16Zr24O72", "method": "Quenched from the melt with the learned potential PET-MAD, which also gave the vibrations, and relaxed with its cell in r²SCAN (our DFT code). The gap with vibrations is from one snapshot, so its difference from the gap at rest is noisy. A gap is at Γ. It passes over one filled level for every 20 anions, and up to as many empty ones that are spread over fewer than ten atoms. The optical permittivity is from r²SCAN in VASP.", "check_against_measurements": {"summary": "This method failed its check, against internal photoemission from one group on 12 channels and photoemission from seven groups on silicon. Between channels, a change in the insulator's conduction edge over the channel's valence edge was 0.68 eV off (root mean square), where 0.5 was allowed and predicting no change gives 0.70. A change of insulator was 0.69 eV off for electrons, against 0.64, and 0.87 for holes, against 0.92. Without silica, both were about twice as far off as predicting no change. Against internal photoemission, the conduction edges of insulators other than silica lay 0.5 eV too low on silicon, on average, and 0.5 eV too high on germanium. Barriers for holes were 0.7 eV too high on average, and Al₂O₃'s and HfO₂'s on silicon 0.9 to 2.3 eV too high. Nine of the alloy channels weren't compared, SiGe among them. The channel's gap, which the barrier for electrons subtracts, is unchecked, as are the density, the permittivity and the bonds.", "properties": {}}, "caveats": ["By our own rule, a cell is partly crystallised if its cations' strongest Bragg peak is over half a perfect crystal's. Glassy ones have 0.15 to 0.4 of it, and some lie between.", "The hybrid's gaps of these glasses can miss those of real films by about 2 eV either way. Silica's is 9.9 eV against a measured 8.9 (Afanas'ev and Stesmans, 2000)."], "quench_ps": 13.8, "partly_crystallised": false, "density_g_cm3": 4.543, "optical_permittivity_zz": 3.843, "gap_ev": {"r2scan": 4.315, "hse06": 5.435, "dielectric_dependent_pbe0": 6.303, "dielectric_dependent_pbe0_with_vibrations": 5.794}, "cations": {"Al": {"anions_around": 4.562, "median_bond_angstrom": 1.798}, "Zr": {"anions_around": 6.583, "median_bond_angstrom": 2.14}}, "largest_force_left_ev_angstrom": 0.028, "structure_from_learned_potential": {"lattice_angstrom": [[11.147, 0.0, 0.0], [0.0, 11.147, 0.0], [0.0, 0.0, 11.147]], "sites_fractional": [["O", 0.9752, 0.3841, 0.316], ["Al", 0.7271, 0.5913, 0.3719], ["Al", 0.6693, 0.2689, 0.1169], ["Al", 0.5277, 0.7682, 0.3746], ["Zr", 0.6841, 0.2265, 0.7887], ["O", 0.19, 0.6631, 0.645], ["O", 0.3541, 0.3396, 0.1313], ["O", 0.4207, 0.0454, 0.5561], ["Zr", 0.7719, 0.1018, 0.4705], ["O", 0.218, 0.2775, 0.3469], ["O", 0.9236, 0.5222, 0.6344], ["Zr", 0.7285, 0.8331, 0.0411], ["Al", 0.0919, 0.6647, 0.5], ["O", 0.1617, 0.0791, 0.5683], ["O", 0.6014, 0.5067, 0.3241], ["O", 0.5069, 0.2229, 0.7477], ["O", 0.5991, 0.3879, 0.5924], ["O", 0.4105, 0.0893, 0.2751], ["O", 0.7434, 0.3192, 0.248], ["Al", 0.8548, 0.4301, 0.225], ["Zr", 0.0865, 0.9771, 0.4539], ["Zr", 0.0184, 0.4976, 0.9686], ["Al", 0.9652, 0.2731, 0.7667], ["Al", 0.3954, 0.0043, 0.411], ["O", 0.9332, 0.6944, 0.4469], ["O", 0.2978, 0.3107, 0.6104], ["Zr", 0.4429, 0.3889, 0.7049], ["O", 0.5823, 0.9137, 0.1288], ["O", 0.9051, 0.1461, 0.8336], ["Al", 0.3442, 0.5578, 0.9097], ["O", 0.0496, 0.3656, 0.8595], ["Zr", 0.2356, 0.9605, 0.1802], ["O", 0.3461, 0.3943, 0.872], ["O", 0.7704, 0.4814, 0.4768], ["O", 0.3648, 0.934, 0.0461], ["O", 0.8616, 0.448, 0.0688], ["Zr", 0.8113, 0.8012, 0.5555], ["O", 0.146, 0.6927, 0.3528], ["Zr", 0.5328, 0.0145, 0.6829], ["O", 0.103, 0.359, 0.0871], ["Zr", 0.2507, 0.2947, 0.9825], ["O", 0.82, 0.2659, 0.4728], ["Zr", 0.745, 0.488, 0.6723], ["Zr", 0.51, 0.0363, 0.9856], ["O", 0.1893, 0.1678, 0.8115], ["O", 0.8242, 0.3272, 0.7141], ["O", 0.673, 0.7274, 0.4291], ["O", 0.6878, 0.8956, 0.6546], ["Zr", 0.7028, 0.501, 0.9798], ["Zr", 0.9805, 0.7151, 0.2594], ["O", 0.1183, 0.4959, 0.4856], ["O", 0.5278, 0.9241, 0.3672], ["O", 0.1001, 0.8283, 0.5496], ["O", 0.9928, 0.1103, 0.3402], ["O", 0.3594, 0.1498, 0.9785], ["Zr", 0.1567, 0.7467, 0.9821], ["O", 0.3144, 0.5325, 0.3048], ["O", 0.6593, 0.658, 0.0505], ["O", 0.4327, 0.572, 0.0429], ["O", 0.4482, 0.3352, 0.3432], ["O", 0.4753, 0.697, 0.2406], ["O", 0.8172, 0.9963, 0.037], ["O", 0.4269, 0.5712, 0.7704], ["O", 0.1938, 0.5506, 0.9622], ["O", 0.6121, 0.1593, 0.3929], ["O", 0.0367, 0.6551, 0.101], ["O", 0.0514, 0.8976, 0.2613], ["Al", 0.877, 0.6893, 0.8059], ["Zr", 0.9036, 0.0006, 0.207], ["Zr", 0.4528, 0.7593, 0.0596], ["O", 0.3869, 0.7354, 0.4468], ["O", 0.6855, 0.1233, 0.6298], ["O", 0.8457, 0.8182, 0.1845], ["O", 0.2092, 0.1428, 0.1625], ["O", 0.9505, 0.1596, 0.1124], ["O", 0.7448, 0.2473, 0.9783], ["Al", 0.3451, 0.2338, 0.2523], ["Zr", 0.3739, 0.6791, 0.6311], ["Zr", 0.2476, 0.0116, 0.8827], ["Zr", 0.9555, 0.3996, 0.5126], ["O", 0.7182, 0.6685, 0.695], ["O", 0.8362, 0.583, 0.2612], ["O", 0.5641, 0.8352, 0.921], ["O", 0.253, 0.9484, 0.3674], ["O", 0.0303, 0.6838, 0.8612], ["O", 0.3979, 0.5122, 0.5548], ["O", 0.5855, 0.1396, 0.1299], ["O", 0.7501, 0.0234, 0.2938], ["O", 0.594, 0.4027, 0.0882], ["O", 0.8871, 0.9531, 0.4945], ["Al", 0.1858, 0.2062, 0.6538], ["Al", 0.5864, 0.0421, 0.2632], ["Al", 0.6365, 0.7917, 0.773], ["Zr", 0.6322, 0.3408, 0.4149], ["O", 0.3272, 0.7274, 0.9232], ["O", 0.167, 0.8695, 0.807], ["O", 0.4919, 0.8028, 0.6879], ["O", 0.778, 0.7921, 0.8729], ["O", 0.9323, 0.7758, 0.686], ["O", 0.0432, 0.2783, 0.6269], ["Al", 0.8629, 0.1368, 0.9807], ["Al", 0.2996, 0.6917, 0.3069], ["O", 0.6343, 0.0616, 0.8578], ["O", 0.4088, 0.994, 0.8165], ["Al", 0.0919, 0.7788, 0.7065], ["Zr", 0.4618, 0.4846, 0.2025], ["Zr", 0.0688, 0.2484, 0.2301], ["Zr", 0.2806, 0.4192, 0.4487], ["O", 0.6324, 0.4245, 0.8217], ["O", 0.2716, 0.7673, 0.1631], ["O", 0.1343, 0.9308, 0.0288], ["O", 0.8436, 0.5441, 0.8624]]}, "structure_after_r2scan": {"lattice_angstrom": [[10.935, -0.038, -0.158], [-0.038, 11.422, -0.122], [-0.158, -0.122, 11.045]], "sites_fractional": [["O", 0.9743, 0.3831, 0.3175], ["Al", 0.7245, 0.5894, 0.3739], ["Al", 0.6712, 0.2687, 0.1094], ["Al", 0.5287, 0.7752, 0.3763], ["Zr", 0.677, 0.2239, 0.7844], ["O", 0.1909, 0.6641, 0.6408], ["O", 0.3524, 0.3337, 0.1292], ["O", 0.4268, 0.0478, 0.56], ["Zr", 0.7751, 0.1074, 0.4704], ["O", 0.2195, 0.279, 0.3484], ["O", 0.9272, 0.5197, 0.6434], ["Zr", 0.7286, 0.8355, 0.0387], ["Al", 0.0956, 0.6664, 0.4946], ["O", 0.1646, 0.0832, 0.5698], ["O", 0.5975, 0.504, 0.3217], ["O", 0.5001, 0.2372, 0.7648], ["O", 0.6024, 0.3754, 0.5958], ["O", 0.4128, 0.0876, 0.2736], ["O", 0.7419, 0.3197, 0.2471], ["Al", 0.8522, 0.4311, 0.2261], ["Zr", 0.0902, 0.9755, 0.4558], ["Zr", 0.0164, 0.4972, 0.9744], ["Al", 0.9719, 0.2714, 0.7714], ["Al", 0.4024, 0.0091, 0.4123], ["O", 0.934, 0.6926, 0.4458], ["O", 0.2992, 0.3179, 0.607], ["Zr", 0.4453, 0.3963, 0.7098], ["O", 0.5801, 0.9213, 0.1258], ["O", 0.9246, 0.1424, 0.836], ["Al", 0.3381, 0.5583, 0.912], ["O", 0.0619, 0.366, 0.8646], ["Zr", 0.2344, 0.9604, 0.1803], ["O", 0.3386, 0.3994, 0.8733], ["O", 0.7704, 0.4809, 0.4772], ["O", 0.3588, 0.9325, 0.0384], ["O", 0.8573, 0.445, 0.0693], ["Zr", 0.8159, 0.8065, 0.5498], ["O", 0.1472, 0.6928, 0.3473], ["Zr", 0.5364, 0.9953, 0.6859], ["O", 0.1019, 0.3558, 0.091], ["Zr", 0.2396, 0.2956, 0.9714], ["O", 0.8228, 0.2693, 0.4807], ["Zr", 0.7465, 0.481, 0.6768], ["Zr", 0.5034, 0.0384, 0.9839], ["O", 0.1894, 0.1744, 0.8082], ["O", 0.8248, 0.326, 0.7303], ["O", 0.6741, 0.7257, 0.4295], ["O", 0.6958, 0.8865, 0.6613], ["Zr", 0.6969, 0.5117, 0.9819], ["Zr", 0.975, 0.7176, 0.2566], ["O", 0.122, 0.5003, 0.4822], ["O", 0.5347, 0.9279, 0.3703], ["O", 0.1017, 0.8301, 0.5513], ["O", 0.9941, 0.1095, 0.3443], ["O", 0.3484, 0.1467, 0.9814], ["Zr", 0.1537, 0.7499, 0.9813], ["O", 0.3166, 0.5345, 0.3001], ["O", 0.6557, 0.666, 0.0556], ["O", 0.4373, 0.5728, 0.0423], ["O", 0.4475, 0.3331, 0.3419], ["O", 0.4732, 0.7076, 0.2402], ["O", 0.8217, 0.9914, 0.0309], ["O", 0.4209, 0.5731, 0.7737], ["O", 0.192, 0.5543, 0.9776], ["O", 0.6134, 0.1621, 0.3912], ["O", 0.0226, 0.6612, 0.094], ["O", 0.0521, 0.8972, 0.2648], ["Al", 0.8779, 0.6795, 0.7993], ["Zr", 0.9062, 0.0017, 0.2072], ["Zr", 0.4534, 0.7609, 0.0581], ["O", 0.3886, 0.736, 0.4474], ["O", 0.684, 0.1146, 0.6304], ["O", 0.8384, 0.8235, 0.1925], ["O", 0.2059, 0.1382, 0.1707], ["O", 0.947, 0.1573, 0.1144], ["O", 0.7451, 0.2358, 0.9725], ["Al", 0.3425, 0.2287, 0.2491], ["Zr", 0.3762, 0.6759, 0.6296], ["Zr", 0.2392, 0.0156, 0.8805], ["Zr", 0.9608, 0.4044, 0.5144], ["O", 0.7173, 0.6576, 0.6985], ["O", 0.8328, 0.5812, 0.261], ["O", 0.5661, 0.8333, 0.9166], ["O", 0.2578, 0.9498, 0.3696], ["O", 0.0366, 0.6779, 0.8515], ["O", 0.4074, 0.5143, 0.5531], ["O", 0.5834, 0.1436, 0.1267], ["O", 0.7518, 0.0298, 0.291], ["O", 0.597, 0.401, 0.0803], ["O", 0.8863, 0.9552, 0.492], ["Al", 0.1902, 0.2125, 0.65], ["Al", 0.5869, 0.0448, 0.2585], ["Al", 0.6428, 0.7826, 0.7739], ["Zr", 0.6326, 0.3403, 0.4132], ["O", 0.3245, 0.7228, 0.922], ["O", 0.164, 0.8668, 0.8125], ["O", 0.4947, 0.8008, 0.6865], ["O", 0.7851, 0.7819, 0.8762], ["O", 0.9309, 0.7717, 0.6847], ["O", 0.0448, 0.2832, 0.6283], ["Al", 0.8648, 0.1293, 0.9758], ["Al", 0.3033, 0.6914, 0.3012], ["O", 0.6269, 0.0603, 0.8524], ["O", 0.3999, 0.9939, 0.8118], ["Al", 0.0926, 0.7753, 0.7068], ["Zr", 0.4576, 0.4758, 0.1945], ["Zr", 0.0657, 0.2477, 0.2321], ["Zr", 0.2858, 0.4222, 0.4433], ["O", 0.6272, 0.4366, 0.8219], ["O", 0.2686, 0.7701, 0.1596], ["O", 0.1236, 0.9319, 0.0315], ["O", 0.846, 0.5431, 0.869]]}, "run_times": ["r²SCAN and HSE06 on the channel's crystal in our DFT code (8 atoms): 26 s on 16 vCPUs (Intel Xeon).", "melt, quench and vibrations of the glass with PET-MAD, 6 runs (112 atoms): 2,454 to 3,212 s each on 4 vCPUs (AMD EPYC).", "r²SCAN relaxation of the glass in our DFT code, 6 runs (112 atoms): 98 to 473 s each on 16 vCPUs (AMD EPYC, Intel Xeon).", "levels of the glass in our DFT code, once with HSE06 and twice with dielectric-dependent PBE0, 6 runs (112 atoms): 279 to 484 s each on 16 vCPUs (AMD EPYC, Intel Xeon).", "melt and quench of the insulator on the channel with PET-MAD, 10 runs (216 atoms): 499 to 1,306 s each on 16 vCPUs (AMD EPYC, Intel Xeon).", "r²SCAN relaxation of the stack in our DFT code, 10 runs (216 atoms): 125 to 631 s each on 16 vCPUs (Intel Xeon)."]}